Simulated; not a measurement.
{"formula": "CrF5", "space_group": "P2_1", "property": "band gap and magnetic moments under pressure", "method": {"name": "r²SCAN+U+rVV10 (U = 1 eV on Cr), from cells of slightly less and more volume with the shape and atoms relaxed, at 0 K", "program": "dft", "known_error": "In our tests of r²SCAN on nine mostly stiff crystals without moments, the gap's dE/d ln V was on average 1.0 eV from the measured one and its dE/dP 7 meV per GPa, though a soft crystal's error per GPa can be many times that, and those tests say nothing of a magnet's slopes."}, "notes": ["Its molecules, chains or layers are only weakly bound to one another, so the modulus, and any slope per GPa, is rough.", "The remaining notes are on the crystal's structure and ground state.", "In our tests on five chlorides and bromides, the gap in r²SCAN with a U was up to 1.5 eV too narrow. We have tested no fluoride, whose gap may be several eV too narrow.", "r²SCAN+U+rVV10 can choose the wrong magnetic order, or give one to a crystal that really has none."], "caution": "Some of these results are doubtful; see the notes after them.", "values": {"gap_slope_with_pressure_meV_per_GPa": -35.5, "gap_slope_with_log_volume_eV": 0.51, "least_direct_gap_slope_with_log_volume_eV": 0.49, "log_moment_slope_with_log_volume": 0.0, "hydrostatic_bulk_modulus_GPa": 14.3}, "structure": {"cell": {"a": 5.223, "b": 8.673, "c": 6.75, "beta": 94.22}, "sites": [["Cr", "2a", 0.1818, 0, 0.0557], ["Cr", "2a", 0.2808, 0.4061, 0.5844], ["F", "2a", 0.1506, 0.1325, 0.2385], ["F", "2a", 0.2005, 0.8312, 0.932], ["F", "2a", 0.0213, 0.5873, 0.1196], ["F", "2a", 0.117, 0.405, 0.8346], ["F", "2a", 0.4357, 0.4069, 0.3699], ["F", "2a", 0.4491, 0.0832, 0.9714], ["F", "2a", 0.3912, 0.8907, 0.2601], ["F", "2a", 0.015, 0.9153, 0.5412], ["F", "2a", 0.2855, 0.2123, 0.615], ["F", "2a", 0.317, 0.5985, 0.628]], "relaxed_in": "r²SCAN+U+rVV10 (U = 1 eV on Cr)", "starting_structure": "a guess, made by putting other elements into another crystal's structure, and relaxing or resizing it with learned potentials"}, "ground_state": {"method": "r²SCAN+U+rVV10", "program": "dft", "energy_above_hull_meV_per_atom": 0, "band_gap_eV": 1.01, "magnetic_order": "antiferromagnetic"}, "notes_on_the_results": {"notes": ["With 2% less and more volume (steps of 0.02 in ln V), and the shape and atoms relaxed, in the same magnetic order, the pressure changes by +0.31 and −0.26 GPa, which is a bulk modulus of 14.3 GPa. Each 1% of volume changes a by 0.22%, b by 0.50% and c by 0.27%, and the angles too.", "The r²SCAN+U+rVV10 gap changes by −11 meV when squeezed and by +10 meV when stretched, so dE/d ln V is 0.51 eV and dE/dP is −35.5 meV per GPa.", "The least direct gap changes by −10 meV when squeezed and by +9 meV when stretched, so its dE/d ln V is 0.49 eV and its dE/dP is −33.9 meV per GPa.", "The integral of the spin density's size, which is 0.22 μB per atom, changes by −0.01% when squeezed and by +0.01% when stretched, so d ln m/d ln V is 0.00.", "A slope of under 1 eV in the volume is within the method's error, so even its sign is unsure.", "The remaining notes are on the crystal's structure and ground state.", "The crystal's relaxation moved far from the starting structure."]}, "run_times": {"this_property": ["r²SCAN+U+rVV10 relaxation in a fixed cell, 9 runs (48 atoms, 60 k-points, spin-polarised): from 1.8 min (1 step) to 7.8 min (5 steps) on 16 vCPUs, summing to 35 min.", "r²SCAN+U+rVV10 single point with band energies, 3 runs (48 atoms, 60 k-points, bands at 35 k-points, spin-polarised): 2.7 to 3.6 min each on 16 vCPUs (Intel Xeon), summing to 9.2 min.", "Together these used 12 vCPU-hours."]}}